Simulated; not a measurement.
{"formula": "CuWO4", "space_group": "P-1", "property": "electric field gradients and quadrupole couplings", "method": {"name": "r²SCAN+U (U = 3 eV on Cu and 3 eV on W)", "program": "dft", "known_error": "In our tests on 74 crystals, none a known magnet or with a U, 83 quadrupole couplings lay typically 10% from the measured ones, but small ones can be far off, and in four salts with nearly degenerate d orbitals Fe's Mössbauer splittings were mostly 1.6 to 3 times too large."}, "notes": ["The gradients are for atoms at rest. Vzz is the tensor's principal value of largest size. A coupling is the size of eQVzz/h, for the isotope's tabulated quadrupole moment Q (Stone, IAEA, INDC(NDS)-0833, 2021). A site's number counts its element's sites in the structure's order.", "Spin–orbit coupling is left out, which can move the gradients at and beside W. In our tests it moved some heavy elements' by next to nothing, and Bi's in Bi₂Se₃ by over half.", "We haven't compared a gradient at W with measurement, so the known error doesn't cover it.", "The gradients are those of the magnetic state, whose order, uneven filling of the orbitals or slight distortion can give a site a gradient or an asymmetry that the structure's symmetry forbids. Where it makes a site's atoms differ, the largest is given. An NQR line leaves out the hyperfine field of that order, which would split it.", "The remaining notes are on the crystal's structure and ground state.", "A crystal with this formula and space group has been made, but this one began from another, predicted structure, and needn't have the same arrangement of atoms.", "In our tests on ten oxides and oxychlorides of divalent Cu, the gap in r²SCAN with a U missed measured ones by 0.4 eV on average, and was from 1.0 too narrow to 0.4 too wide.", "r²SCAN+U can choose the wrong magnetic order, or give one to a crystal that really has none."], "caution": "Some of these results are doubtful; see the notes after them.", "structure": {"cell": {"a": 5.143, "b": 5.395, "c": 5.814, "alpha": 113.99, "beta": 91.83, "gamma": 96.52}, "sites": [["Cu", "2i", 0.2357, 0.0468, 0.1524], ["W", "2i", 0.2412, 0.4572, 0.8061], ["O", "2i", 0.0847, 0.7233, 0.204], ["O", "2i", 0.1594, 0.7732, 0.7981], ["O", "2i", 0.3333, 0.2657, 0.5053], ["O", "2i", 0.4021, 0.308, 0.0281]], "relaxed_in": "r²SCAN+U (U = 3 eV on Cu and 3 eV on W)", "starting_structure": "a calculated one from the Open Quantum Materials Database"}, "values": {"sites": {"Cu": {"Vzz_1e21_V_per_m2": -16.1, "asymmetry": 0.03, "Vzz_axis": "at 86° to its shortest bond (to O)", "isotope": "63Cu", "quadrupole_coupling_size_MHz": 85.4, "highest_NQR_line_MHz": 42.7}, "W": {"Vzz_1e21_V_per_m2": 21.7, "asymmetry": 0.94}, "O1": {"Vzz_1e21_V_per_m2": 3.42, "asymmetry": 0.48, "isotope": "17O", "quadrupole_coupling_size_MHz": 2.11, "highest_NQR_line_MHz": 0.609}, "O2": {"Vzz_1e21_V_per_m2": -3.65, "asymmetry": 0.49, "isotope": "17O", "quadrupole_coupling_size_MHz": 2.26, "highest_NQR_line_MHz": 0.65}, "O3": {"Vzz_1e21_V_per_m2": 3.65, "asymmetry": 0.53, "isotope": "17O", "quadrupole_coupling_size_MHz": 2.26, "highest_NQR_line_MHz": 0.647}, "O4": {"Vzz_1e21_V_per_m2": -6.04, "asymmetry": 0.35, "isotope": "17O", "quadrupole_coupling_size_MHz": 3.74, "highest_NQR_line_MHz": 1.1}}}, "ground_state": {"method": "r²SCAN+U", "program": "dft", "energy_above_hull_meV_per_atom": 47, "magnetic_order": "antiferromagnetic"}, "notes_on_the_results": {"notes": ["By Löwdin's projections, Cu's d orbitals hold 9.24 electrons, and dxy + dx²−y² − (dxz + dyz)/2 − dz² is −0.67, with z along the axis of Vzz. These counts move charge from anions to cations, so they compare only between sites with like neighbours, and to about 0.03 electron. A positive imbalance makes Vzz more positive, but uneven p orbitals, which aren't counted, often outweigh it.", "Where the asymmetry is near 1, Vzz's sign and axis say little.", "The remaining notes are on the crystal's structure and ground state.", "The crystal lies 47 meV per atom above another structure of this formula, a measured one (COD 2101692) in space group P-1 too but with its atoms arranged differently.", "The electrons with a U may settle in several states, and this is the lowest that a search found in this cell."]}, "run_times": {"this_property": ["r²SCAN+U single point with electric field gradients (24 atoms, 144 k-points, spin-polarised): 53 s on 16 vCPUs (AMD EPYC).", "r²SCAN+U single point (24 atoms, 144 k-points, spin-polarised): 59 s on 16 vCPUs (AMD EPYC).", "Together these used 30 vCPU-minutes."]}}